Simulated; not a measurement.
{"formula": "SrCa2V2O8", "space_group": "R-3", "property": "infrared spectrum", "method": {"name": "r²SCAN, from the harmonic vibrations at Γ and the Born charges", "program": "dft", "known_error": "In our tests of r²SCAN on 200 measured infrared and Raman lines of 41 crystals, half of the frequencies were within 1.6% and nine in ten within 7%, soft ones worst, but no intensity was compared with a measurement."}, "notes": ["By symmetry, the optical modes are 6Ag + 6Eg, seen in Raman spectra alone; and 6Au + 6Eu, seen in infrared spectra alone.", "Only a few kinds of bond are examined in naming a mode's motion, so it may also stretch others.", "The lines are at their harmonic, transverse frequencies. Stability away from Γ wasn't calculated. Intensities are areas, averaged over directions and for a mole of the formula as it's written. A relative one has the largest as 100, and is null where symmetry forbids the line. Brackets give the direction of the field that is absorbed. Only the main shares of the kinetic energy are given.", "The remaining notes are on the crystal's structure and ground state.", "In our tests on thirteen oxides of pentavalent V, the gap in r²SCAN was from 13% narrower than the measured one to 30% wider, and more often wider."], "values": {"infrared_active_lines": 12, "strongest_line_cm-1": 779, "its_intensity_km_per_mol": 4371, "total_intensity_km_per_mol": 9396, "highest_polar_longitudinal_frequency_cm-1": 975, "lines": [{"frequency_cm-1": 66, "symmetry": "Eu (⊥ c)", "relative_intensity": 6, "raman_active": false, "kinetic_energy": "Sr 62%, O 31%"}, {"frequency_cm-1": 141, "symmetry": "Eg", "relative_intensity": null, "raman_active": true, "kinetic_energy": "O 60%, V 38%", "motion": "shifts VO₄ groups"}, {"frequency_cm-1": 175, "symmetry": "Au (∥ c)", "relative_intensity": 3, "raman_active": false, "kinetic_energy": "Sr 75%"}, {"frequency_cm-1": 183, "symmetry": "Ag", "relative_intensity": null, "raman_active": true, "kinetic_energy": "Ca 57%, O 41%"}, {"frequency_cm-1": 184, "symmetry": "Eu (⊥ c)", "relative_intensity": 17, "raman_active": false, "kinetic_energy": "Ca 63%, O 29%"}, {"frequency_cm-1": 190, "symmetry": "Ag", "relative_intensity": null, "raman_active": true, "kinetic_energy": "O 57%, V 31%"}, {"frequency_cm-1": 197, "symmetry": "Eg", "relative_intensity": null, "raman_active": true, "kinetic_energy": "O 76%, Ca 17%", "motion": "turns VO₄ groups"}, {"frequency_cm-1": 222, "symmetry": "Eu (⊥ c)", "relative_intensity": 16, "raman_active": false, "kinetic_energy": "O 69%", "motion": "turns VO₄ groups"}, {"frequency_cm-1": 225, "symmetry": "Eg", "relative_intensity": null, "raman_active": true, "kinetic_energy": "Ca 81%, O 15%"}, {"frequency_cm-1": 233, "symmetry": "Au (∥ c)", "relative_intensity": 14, "raman_active": false, "kinetic_energy": "Ca 65%, O 25%"}, {"frequency_cm-1": 246, "symmetry": "Ag", "relative_intensity": null, "raman_active": true, "kinetic_energy": "O 43%, Ca 31%, V 26%"}, {"frequency_cm-1": 264, "symmetry": "Au (∥ c)", "relative_intensity": 1, "raman_active": false, "kinetic_energy": "O 84%", "motion": "turns VO₄ groups"}, {"frequency_cm-1": 344, "symmetry": "Eg", "relative_intensity": null, "raman_active": true, "kinetic_energy": "O 100%", "motion": "bends VO₄ groups"}, {"frequency_cm-1": 361, "symmetry": "Eu (⊥ c)", "relative_intensity": 1, "raman_active": false, "kinetic_energy": "O 79%, V 21%", "motion": "bends VO₄ groups"}, {"frequency_cm-1": 370, "symmetry": "Au (∥ c)", "relative_intensity": 10, "raman_active": false, "kinetic_energy": "O 78%, V 20%", "motion": "bends VO₄ groups"}, {"frequency_cm-1": 400, "symmetry": "Eu (⊥ c)", "relative_intensity": 0, "raman_active": false, "kinetic_energy": "O 97%", "motion": "bends VO₄ groups"}, {"frequency_cm-1": 417, "symmetry": "Eg", "relative_intensity": null, "raman_active": true, "kinetic_energy": "O 85%", "motion": "bends VO₄ groups"}, {"frequency_cm-1": 436, "symmetry": "Ag", "relative_intensity": null, "raman_active": true, "kinetic_energy": "O 94%", "motion": "bends VO₄ groups"}, {"frequency_cm-1": 776, "symmetry": "Eg", "relative_intensity": null, "raman_active": true, "kinetic_energy": "O 64%, V 36%", "motion": "stretches V–O antisymmetrically"}, {"frequency_cm-1": 779, "symmetry": "Eu (⊥ c)", "relative_intensity": 100, "raman_active": false, "kinetic_energy": "O 63%, V 37%", "motion": "stretches V–O antisymmetrically"}, {"frequency_cm-1": 823, "symmetry": "Au (∥ c)", "relative_intensity": 22, "raman_active": false, "kinetic_energy": "O 86%", "motion": "stretches V–O"}, {"frequency_cm-1": 851, "symmetry": "Ag", "relative_intensity": null, "raman_active": true, "kinetic_energy": "O 86%", "motion": "stretches V–O"}, {"frequency_cm-1": 885, "symmetry": "Ag", "relative_intensity": null, "raman_active": true, "kinetic_energy": "O 79%, V 21%", "motion": "stretches V–O"}, {"frequency_cm-1": 902, "symmetry": "Au (∥ c)", "relative_intensity": 23, "raman_active": false, "kinetic_energy": "O 84%, V 16%", "motion": "stretches V–O"}]}, "structure": {"cell": {"a": 5.518, "c": 19.304}, "sites": [["Sr", "3a", 0, 0, 0], ["Ca", "6c", 0, 0, 0.1988], ["V", "6c", 0, 0, 0.4084], ["O", "6c", 0, 0, 0.3213], ["O", "18f", 0.0032, 0.427, 0.2296]], "relaxed_in": "r²SCAN", "starting_structure": "a calculated one, made by putting other elements into a structure from the Materials Project or the Crystallography Open Database and relaxing it with the learned potential PET-OMat"}, "ground_state": {"method": "r²SCAN", "program": "dft", "energy_above_hull_meV_per_atom": 0, "magnetic_order": "none"}, "notes_on_the_results": {"notes": ["The Born charges, as means over directions and each element's atoms, are 2.55 for Sr, 2.86 for Ca, 3.43 for V and −1.89 for O. A line's dipole needn't follow from the mean Born charges, since their principal values run from −3.32 to −0.97 for O."]}, "run_times": {"this_property": ["r²SCAN DFPT Γ-point phonons, permittivity and Born charges with their ground state (13 atoms, 4×4×4 k-mesh, further k-points of its own for the field's response): 19 s on 16 vCPUs (AMD EPYC)."]}}